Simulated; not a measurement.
{"formula": "Rb2ReClF5", "space_group": "I4mm", "property": "band gap", "method": {"name": "HSE06, without phonons or spin–orbit coupling", "program": "dft", "known_error": "In our one test on a magnet of a 4d or 5d metal HSE06's gap was about 2 eV wider than the measured one, and in 44 magnetic insulators of 3d metals it missed by 0.7 eV on average."}, "notes": ["Whether the gap is direct is judged in the zone of the magnetic cell, which is twice as large as the crystal's primitive cell and folds its bands.", "Excitations within a partly filled d shell can absorb light far below this gap.", "Spin–orbit coupling, which is left out, may change this gap.", "The remaining notes are on the crystal's structure and ground state.", "The magnetic orders were compared without spin–orbit coupling, which is strong on Re, and can change which is lowest.", "r²SCAN can choose the wrong magnetic order, or give one to a crystal that really has none."], "structure": {"cell": {"a": 6.535, "c": 8.417}, "sites": [["Rb", "4b", 0, 0.5, 0], ["Re", "2a", 0, 0, 0.2416], ["Cl", "2a", 0, 0, 0.9627], ["F", "2a", 0, 0, 0.4736], ["F", "8c", 0.2122, 0.2122, 0.2461]], "relaxed_in": "r²SCAN", "starting_structure": "a calculated one from the Alexandria database"}, "values": {"band_gap_eV": 3.88, "gap_type": "indirect", "least_direct_gap_eV": 3.91, "band_gap_with_spin_orbit_eV": null}, "ground_state": {"method": "r²SCAN", "program": "dft", "energy_above_hull_meV_per_atom": 40, "band_gap_eV": 2.44, "band_gap_with_spin_orbit_eV": 2.18, "magnetic_order": "antiferromagnetic"}, "notes_on_the_results": {"notes": ["HSE06 with spin–orbit coupling isn't set up here for magnets. The change that the coupling makes in r²SCAN would leave a gap of 3.61 eV, but what it does to this partly filled shell there needn't hold in HSE06."]}, "run_times": {"this_property": ["HSE06 single point (18 atoms, 32 k-points, spin-polarised): 35 s on 16 vCPUs (Intel Xeon)."]}}